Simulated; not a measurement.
{"material": "amorphous Al₀.₈La₀.₂O₁.₂₉N₀.₁₄ on GaN", "family": "amorphous insulators on GaN and silicon carbide", "design": {"channel": "GaN", "host": "Al", "guest": "La", "share": 0.2, "nitrogen": 0.1}, "what": "one cell of amorphous Al₀.₈La₀.₂O₁.₂₉N₀.₁₄", "formula": "Al39La10N7O63", "method": "Quenched from the melt with the learned potential PET-MAD, which also gave the vibrations, and relaxed with its cell in r²SCAN (our DFT code). The gap with vibrations is from one snapshot, so its difference from the gap at rest is noisy. A gap is at Γ. It passes over one filled level for every 20 anions, and up to as many empty ones that are spread over fewer than ten atoms. The optical permittivity is from r²SCAN in VASP.", "check_against_measurements": {"summary": "Barriers for holes were compared with 18 photoemission values from three groups, mostly of simple oxides on GaN. A change of insulator within one group's values was 0.63 eV off, against 1.03 eV for predicting no change, but among the metal oxides alone it was hardly better than predicting no change. Barriers for electrons failed the same check (1.6 eV off, no better than no change), and oxynitrides, the interface's own dipole and the other properties are unchecked.", "properties": {"barrier for holes": {"bar": "missed, with an error in a change of 0.63 eV, where 0.5 was allowed and predicting no change gives 1.03", "least_change_taken_as_resolved": "0.65 eV"}}, "failed": {"barrier for electrons": "an error in a change of 1.63 eV, against a bar of 0.50 and 1.60 for predicting no change"}}, "known_limit": "Against 12 measured cases on GaN and SiC, ten of this method's conduction edges were within about 0.8 eV, as often high as low. MgO's was about 3 eV too low, and that of an oxide of Al and Ti 1.5 eV too high. So a change in the barrier for electrons between insulators was no better than predicting none.", "caveats": ["By our own rule, a cell is partly crystallised if its cations' strongest Bragg peak is over half a perfect crystal's. Glassy ones have 0.15 to 0.4 of it, and some lie between.", "The hybrid's gaps of these glasses can miss those of real films by about 2 eV either way. Silica's is 9.9 eV against a measured 8.9 (Afanas'ev and Stesmans, 2000), and MgO's barriers on GaN are 2.3 eV for holes and 0.1 for electrons, against a measured 1.2 and 2.8 (Supardan and colleagues, 2019)."], "quench_ps": 13.8, "partly_crystallised": false, "gap_ev": {"r2scan": 4.057, "hse06": 5.026, "dielectric_dependent_pbe0": 6.33, "dielectric_dependent_pbe0_with_vibrations": 6.089}, "cations": {"Al": {"anions_around": 4.128, "median_bond_angstrom": 1.787}, "La": {"anions_around": 6.9, "median_bond_angstrom": 2.524}}, "largest_force_left_ev_angstrom": 0.043, "structure_from_learned_potential": {"lattice_angstrom": [[11.607, 0.0, 0.0], [0.0, 11.607, 0.0], [0.0, 0.0, 11.607]], "sites_fractional": [["O", 0.8629, 0.2417, 0.6014], ["O", 0.2205, 0.3182, 0.6646], ["La", 0.3807, 0.324, 0.293], ["O", 0.594, 0.6161, 0.7612], ["Al", 0.3254, 0.519, 0.0705], ["Al", 0.0768, 0.0683, 0.517], ["Al", 0.6658, 0.4909, 0.8094], ["Al", 0.8006, 0.2919, 0.7273], ["O", 0.3646, 0.7614, 0.6298], ["La", 0.5336, 0.6337, 0.5593], ["O", 0.3691, 0.1493, 0.1057], ["Al", 0.1959, 0.2593, 0.5283], ["La", 0.4823, 0.2797, 0.678], ["O", 0.3276, 0.1788, 0.8552], ["Al", 0.0808, 0.6226, 0.003], ["Al", 0.403, 0.0467, 0.85], ["Al", 0.2721, 0.4516, 0.5971], ["O", 0.1558, 0.259, 0.9969], ["O", 0.4113, 0.9504, 0.4765], ["Al", 0.7436, 0.6271, 0.0401], ["O", 0.5298, 0.0775, 0.9305], ["Al", 0.0673, 0.0033, 0.2489], ["O", 0.7955, 0.062, 0.1888], ["Al", 0.1018, 0.5747, 0.4038], ["O", 0.7531, 0.119, 0.9775], ["O", 0.8469, 0.889, 0.9854], ["Al", 0.9163, 0.4643, 0.8769], ["La", 0.2514, 0.8093, 0.4784], ["O", 0.02, 0.4957, 0.305], ["O", 0.0163, 0.0664, 0.6546], ["O", 0.6396, 0.3075, 0.5115], ["O", 0.0896, 0.7391, 0.687], ["O", 0.2261, 0.5937, 0.9654], ["Al", 0.8493, 0.5287, 0.6294], ["O", 0.2466, 0.4405, 0.1795], ["O", 0.6597, 0.737, 0.9551], ["O", 0.4607, 0.5161, 0.2981], ["O", 0.311, 0.1215, 0.3241], ["O", 0.2374, 0.6325, 0.3741], ["Al", 0.8685, 0.158, 0.2908], ["Al", 0.879, 0.02, 0.0571], ["Al", 0.3268, 0.0398, 0.2011], ["La", 0.5901, 0.1171, 0.1279], ["Al", 0.7653, 0.9564, 0.31], ["N", 0.9615, 0.5552, 0.743], ["O", 0.6059, 0.7166, 0.2485], ["O", 0.8708, 0.8615, 0.5589], ["O", 0.7484, 0.4333, 0.6967], ["Al", 0.958, 0.842, 0.4352], ["N", 0.0702, 0.9536, 0.4076], ["Al", 0.3298, 0.593, 0.8527], ["Al", 0.9296, 0.3051, 0.4849], ["La", 0.8078, 0.0463, 0.6154], ["O", 0.2251, 0.108, 0.5428], ["O", 0.9711, 0.1115, 0.9758], ["O", 0.977, 0.9328, 0.1445], ["O", 0.6893, 0.1896, 0.7508], ["O", 0.6185, 0.9502, 0.2913], ["Al", 0.7633, 0.778, 0.6212], ["Al", 0.5074, 0.4002, 0.9676], ["O", 0.622, 0.8267, 0.5895], ["Al", 0.3027, 0.2336, 0.9969], ["O", 0.8374, 0.2937, 0.3582], ["Al", 0.3617, 0.632, 0.2924], ["O", 0.8523, 0.3094, 0.09], ["O", 0.7616, 0.6375, 0.5754], ["O", 0.0085, 0.7325, 0.9205], ["O", 0.0118, 0.1496, 0.2441], ["O", 0.8613, 0.6943, 0.1055], ["Al", 0.9594, 0.8015, 0.0628], ["O", 0.7079, 0.9574, 0.7989], ["N", 0.909, 0.307, 0.8405], ["O", 0.619, 0.0626, 0.531], ["Al", 0.5183, 0.8371, 0.2767], ["Al", 0.1094, 0.5896, 0.6811], ["O", 0.057, 0.2278, 0.475], ["O", 0.3716, 0.3648, 0.0195], ["Al", 0.5268, 0.9508, 0.5825], ["O", 0.6748, 0.5218, 0.3912], ["O", 0.6063, 0.3239, 0.0539], ["N", 0.4545, 0.5504, 0.956], ["O", 0.873, 0.4466, 0.5026], ["O", 0.0174, 0.7015, 0.4266], ["Al", 0.7347, 0.4049, 0.0681], ["Al", 0.735, 0.3926, 0.435], ["O", 0.3471, 0.6562, 0.1462], ["Al", 0.5355, 0.6703, 0.8917], ["Al", 0.3509, 0.0844, 0.4624], ["Al", 0.8686, 0.2224, 0.9658], ["Al", 0.6006, 0.5669, 0.2632], ["O", 0.1973, 0.9714, 0.1762], ["N", 0.7071, 0.5271, 0.1584], ["O", 0.8269, 0.0628, 0.4034], ["La", 0.8541, 0.6269, 0.2975], ["Al", 0.6615, 0.0863, 0.8586], ["O", 0.4384, 0.2013, 0.4966], ["O", 0.093, 0.7283, 0.112], ["Al", 0.9681, 0.7182, 0.7761], ["O", 0.0103, 0.4915, 0.9967], ["N", 0.4515, 0.9834, 0.7154], ["O", 0.4216, 0.9196, 0.1824], ["O", 0.4248, 0.4645, 0.6041], ["O", 0.4223, 0.7517, 0.3687], ["Al", 0.5837, 0.1827, 0.4457], ["La", 0.0985, 0.1834, 0.8168], ["O", 0.1373, 0.5246, 0.5476], ["O", 0.4009, 0.7348, 0.8523], ["O", 0.8245, 0.7691, 0.7657], ["Al", 0.7527, 0.8406, 0.8803], ["O", 0.2479, 0.5456, 0.7343], ["O", 0.5682, 0.2129, 0.299], ["Al", 0.3713, 0.8524, 0.7547], ["La", 0.2711, 0.8191, 0.0568], ["La", 0.062, 0.3543, 0.1547], ["O", 0.8461, 0.8315, 0.3294], ["O", 0.2653, 0.3666, 0.4514], ["O", 0.3034, 0.9312, 0.8797], ["O", 0.5617, 0.3811, 0.8279], ["N", 0.7655, 0.5045, 0.9326]]}, "structure_after_r2scan": {"lattice_angstrom": [[11.621, 0.084, -0.03], [0.084, 11.652, 0.278], [-0.03, 0.278, 11.444]], "sites_fractional": [["O", 0.8777, 0.2521, 0.6039], ["O", 0.2088, 0.3186, 0.6671], ["La", 0.3901, 0.3219, 0.2955], ["O", 0.5962, 0.6155, 0.7618], ["Al", 0.3292, 0.5209, 0.07], ["Al", 0.0821, 0.0713, 0.5146], ["Al", 0.6679, 0.4884, 0.8122], ["Al", 0.8069, 0.2962, 0.7272], ["O", 0.3541, 0.7667, 0.632], ["La", 0.5366, 0.6331, 0.5547], ["O", 0.3726, 0.1471, 0.1039], ["Al", 0.1968, 0.2611, 0.5302], ["La", 0.5011, 0.2817, 0.6669], ["O", 0.3138, 0.1735, 0.8565], ["Al", 0.0826, 0.6208, 0.0053], ["Al", 0.3972, 0.0474, 0.8437], ["Al", 0.2723, 0.4494, 0.6004], ["O", 0.151, 0.2554, 0.0062], ["O", 0.4149, 0.949, 0.4695], ["Al", 0.7459, 0.6205, 0.0456], ["O", 0.527, 0.0832, 0.9172], ["Al", 0.0622, 0.0051, 0.2467], ["O", 0.795, 0.0577, 0.1825], ["Al", 0.1022, 0.5798, 0.4021], ["O", 0.7493, 0.1164, 0.9732], ["O", 0.8447, 0.8843, 0.9847], ["Al", 0.9164, 0.4646, 0.8827], ["La", 0.249, 0.8115, 0.4754], ["O", 0.0211, 0.497, 0.3104], ["O", 0.0223, 0.0667, 0.6542], ["O", 0.647, 0.2971, 0.5081], ["O", 0.0875, 0.7377, 0.6844], ["O", 0.2271, 0.5965, 0.9639], ["Al", 0.8514, 0.5319, 0.6258], ["O", 0.2525, 0.4389, 0.1804], ["O", 0.6599, 0.7332, 0.9567], ["O", 0.4606, 0.515, 0.2991], ["O", 0.3095, 0.1242, 0.3231], ["O", 0.2347, 0.6398, 0.3684], ["Al", 0.8579, 0.1754, 0.2684], ["Al", 0.876, 0.0113, 0.0552], ["Al", 0.3252, 0.0396, 0.2039], ["La", 0.5857, 0.1103, 0.1228], ["Al", 0.7626, 0.9655, 0.3127], ["N", 0.9613, 0.5544, 0.7437], ["O", 0.6098, 0.7167, 0.2529], ["O", 0.8693, 0.8685, 0.5628], ["O", 0.7478, 0.437, 0.6939], ["Al", 0.9575, 0.845, 0.4398], ["N", 0.0679, 0.9569, 0.4101], ["Al", 0.3316, 0.5956, 0.851], ["Al", 0.9371, 0.3144, 0.4768], ["La", 0.8161, 0.0557, 0.6118], ["O", 0.2293, 0.1102, 0.5438], ["O", 0.9665, 0.1053, 0.9738], ["O", 0.9789, 0.9259, 0.1438], ["O", 0.6967, 0.1924, 0.7438], ["O", 0.6168, 0.9505, 0.2907], ["Al", 0.7609, 0.7811, 0.6205], ["Al", 0.5024, 0.3962, 0.9645], ["O", 0.6164, 0.8207, 0.5908], ["Al", 0.298, 0.2326, 0.9958], ["O", 0.8401, 0.3052, 0.3531], ["Al", 0.3622, 0.6317, 0.2936], ["O", 0.8408, 0.2886, 0.1092], ["O", 0.7701, 0.6463, 0.5657], ["O", 0.0054, 0.7299, 0.9203], ["O", 0.0057, 0.1503, 0.2386], ["O", 0.8608, 0.6887, 0.1116], ["Al", 0.9585, 0.7957, 0.0654], ["O", 0.7077, 0.9581, 0.7942], ["N", 0.9066, 0.3103, 0.8491], ["O", 0.6241, 0.0542, 0.5335], ["Al", 0.5202, 0.8361, 0.2811], ["Al", 0.1102, 0.589, 0.6818], ["O", 0.0624, 0.2322, 0.4659], ["O", 0.3638, 0.3639, 0.008], ["Al", 0.5266, 0.9473, 0.5823], ["O", 0.6666, 0.5229, 0.403], ["O", 0.6002, 0.3228, 0.0597], ["N", 0.4565, 0.5482, 0.958], ["O", 0.8726, 0.4528, 0.4983], ["O", 0.0153, 0.704, 0.4277], ["Al", 0.729, 0.3981, 0.0799], ["Al", 0.7368, 0.3926, 0.434], ["O", 0.35, 0.6571, 0.1439], ["Al", 0.5374, 0.6683, 0.8921], ["Al", 0.3548, 0.0849, 0.4641], ["Al", 0.8652, 0.2185, 0.9732], ["Al", 0.5993, 0.5671, 0.2662], ["O", 0.1957, 0.974, 0.1802], ["N", 0.7075, 0.5201, 0.1681], ["O", 0.8111, 0.083, 0.3947], ["La", 0.8469, 0.633, 0.3126], ["Al", 0.6622, 0.0858, 0.8522], ["O", 0.4485, 0.197, 0.4886], ["O", 0.0935, 0.7226, 0.1138], ["Al", 0.9664, 0.7165, 0.7742], ["O", 0.0117, 0.4903, 0.0023], ["N", 0.4448, 0.9855, 0.7093], ["O", 0.419, 0.9181, 0.1859], ["O", 0.426, 0.4645, 0.604], ["O", 0.4269, 0.7439, 0.3742], ["Al", 0.5955, 0.1737, 0.4396], ["La", 0.0959, 0.1838, 0.8187], ["O", 0.1395, 0.5271, 0.548], ["O", 0.4033, 0.7353, 0.8517], ["O", 0.8209, 0.7643, 0.7667], ["Al", 0.7515, 0.8377, 0.879], ["O", 0.2503, 0.5427, 0.7356], ["O", 0.578, 0.2106, 0.2917], ["Al", 0.3666, 0.8552, 0.7541], ["La", 0.2656, 0.8222, 0.0595], ["La", 0.0686, 0.3543, 0.1645], ["O", 0.8435, 0.8397, 0.3358], ["O", 0.2734, 0.3669, 0.4556], ["O", 0.3005, 0.9298, 0.8787], ["O", 0.5644, 0.379, 0.8273], ["N", 0.7656, 0.4996, 0.9399]]}, "run_times": ["r²SCAN and HSE06 on the channel's crystal in our DFT code (4 atoms): 11 s on 16 vCPUs (Intel Xeon).", "melt, quench and vibrations of the glass with PET-MAD, 6 runs (119 atoms): 2,115 to 2,986 s each on 4 vCPUs (AMD EPYC).", "r²SCAN relaxation of the glass in our DFT code, 6 runs (119 atoms): 198 to 490 s each on 16 vCPUs (AMD EPYC, Intel Xeon).", "levels of the glass in our DFT code, once with HSE06 and twice with dielectric-dependent PBE0, 6 runs (119 atoms): 225 to 954 s each on 16 vCPUs (AMD EPYC, Intel Xeon).", "melt and quench of the insulator on the channel with PET-MAD, 10 runs (298 atoms): 746 to 1,863 s each on 16 vCPUs (AMD EPYC, Intel Xeon).", "r²SCAN relaxation of the stack in our DFT code, 10 runs (388 atoms): 363 to 1,277 s each on 16 vCPUs (AMD EPYC, Intel Xeon)."]}